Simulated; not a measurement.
{"material": "amorphous Hf₆₇Ta₂₆Y₇ oxide", "family": "amorphous high-κ oxides", "design": {"base": "Hf", "second": "Ta", "second_percent": 26, "third": "Y", "third_percent": 7, "fourth": null, "fourth_percent": 0, "nitrogen": 0}, "nominal_atomic_percent": {"Hf": 21.65, "O": 67.69, "Ta": 8.4, "Y": 2.26}, "method": "The learned potential PET-MAD-S 1.6 cooled 6 melts of about 98 atoms (starting temperature 4400 to 4500 K) at 97 to 99 K/ps, with its pressure corrected to DFT's, to 45% of their starting temperature, and then to 300 K in a few ps. r²SCAN+rVV10 then relaxed each glass's atoms and volume at 0 K. Springs kept the hot anions from pairing. So fast a quench leaves more disorder than a real glass has, and the composition may really crystallise or unmix. VASP then calculated the cells in r²SCAN+rVV10 at one k-point, without spin. A cell counts as relaxed if no force is over 0.15 eV/Å. A learned potential proposes how the ions follow a strain or a field, and directions in which it slides are pinned. That can leave one cell's modulus a fifth too high. The moduli are Voigt's averages, an upper bound. Neighbours are counted within 1.32 times the cation's usual distance to its three nearest anions, and their means are over the cations. The mean bond length averages each kind of bond's median. The formation energy is from the elements' crystals and molecules, whose runs had their own cutoff and k-meshes, with no correction. The electrons' responses are plain r²SCAN's. The spectrum is of independent electrons on a finer mesh, with the empty bands raised by HSE06's shift. Tauc's line is fitted where α is 30,000 to 200,000 per cm, and no gap is given where it ends well below the cells' lowest transitions. The index is at 633 nm, from ε∞ in a finite field, with that spectrum's dispersion.", "check_against_measurements": {"summary": "Against measurements on dense films and bulk glasses of oxides and oxynitrides, this method's mean error, and its root-mean-square error in a change, were: density 1% low and 5% (45 cases); Young's modulus 18% low and 21% (29 cases); index 1% high and 3% (34 cases); dielectric constant κ 3% low and 37% (76 cases); Tauc gap 13% low and 23% (31 cases, and 1 with no value). Over amorphous materials of all sorts, they were 1% high and 2% for 50 bond lengths, and 1% high and 13% for 53 coordination numbers. No formation energy or thermal conductivity was compared.", "properties": {"density": {"bar": "met", "least_change_taken_as_resolved": "12%"}, "Young's modulus": {"bar": "missed, with an error in a change of 21% (23% among films), against a bar of 11% and 64% for predicting no change", "least_change_taken_as_resolved": "26%"}, "refractive index": {"bar": "missed, with an error in a change of 4.1% among films, against a bar of 3.5% and 19% for predicting no change", "least_change_taken_as_resolved": "7%"}, "dielectric constant κ": {"bar": "missed, with an error in a change of 37% (45% among films), against a bar of 15% and 90% for predicting no change", "least_change_taken_as_resolved": "57%"}, "Tauc gap": {"bar": "missed, with an error in a change of 23%, against a bar of 9% and 39% for predicting no change", "least_change_taken_as_resolved": "26%"}, "mean bond length": {"bar": "missed, with an error in a change of 2.7% among films, against a bar of 2% and 22% for predicting no change", "least_change_taken_as_resolved": "4%"}, "mean coordination number": {"bar": "missed, with an error in a change of 13% (15% among films), against a bar of 10% and 69% for predicting no change", "least_change_taken_as_resolved": "17%"}}}, "density_g_per_cm3": {"mean": 8.692, "standard_error": 0.095, "cells": 6}, "youngs_modulus_gpa": {"mean": 131.419, "standard_error": 4.942, "cells": 6}, "refractive_index": {"mean": 2.099, "standard_error": 0.014, "cells": 4}, "static_dielectric_constant": {"mean": 18.953, "standard_error": 0.707, "cells": 4}, "tauc_gap_ev": {"mean": 5.011, "standard_error": 0.049, "cells": 4}, "mean_coordination": {"mean": 6.342, "standard_error": 0.051, "cells": 6}, "mean_bond_length_angstrom": {"mean": 2.095, "standard_error": 0.003, "cells": 6}, "formation_energy_ev_per_atom": {"mean": -3.54, "standard_error": 0.007, "cells": 6}, "reuss_lower_bound_on_youngs_modulus_gpa": 105.332, "neighbours": {"Hf": {"O": {"number": 6.406, "median_distance_angstrom": 2.109}}, "O": {"Hf": {"number": 2.06, "median_distance_angstrom": 2.109}, "Ta": {"number": 0.729, "median_distance_angstrom": 1.988}, "Y": {"number": 0.239, "median_distance_angstrom": 2.307}}, "Ta": {"O": {"number": 5.918, "median_distance_angstrom": 1.988}}, "Y": {"O": {"number": 7.308, "median_distance_angstrom": 2.307}}}, "spectrum": {"note": "Near and below the gap it includes the defect states that so fast a quench leaves.", "photon_energy_ev": [4.0, 4.5, 5.0, 5.5, 6.0, 6.5, 7.0, 7.5, 8.0], "epsilon_2": [0.0, 0.0, 0.036, 0.41, 1.403, 2.672, 3.958, 4.772, 5.148]}, "notes_on_the_results": {"remarks": ["HSE06's highest filled and lowest empty levels at Γ, which may be a defect's, lie 4.97, 5.03, 4.86, 4.74 eV apart in the cells. It puts the six levels on each side of the gap 1.09 eV further apart, on average, than r²SCAN does.", "Tauc's line is fitted to the cells' mean r²SCAN spectrum of independent electrons, raised by that much, where α is 30,000 to 200,000 cm⁻¹. α first reaches 10,000 cm⁻¹ at 5.20 eV and 100,000 cm⁻¹ at 5.85 eV.", "The cells' own indices are 2.138, 2.099, 2.085, 2.072, and those cells' mean density is 8.767 g/cm³."]}, "run_times": ["melt and quench on the learned potential PET-MAD-S 1.6 (with VASP's single points, to correct its pressure), 6 runs (96 to 102 atoms): 4,795 to 7,497 s each on 4 vCPUs (AMD EPYC).", "r²SCAN+rVV10 relaxation in VASP, 6 runs (96 to 102 atoms): 425 to 815 s each on 16 vCPUs (AMD EPYC, Intel Xeon).", "r²SCAN response to a field in VASP, 4 runs (96 to 102 atoms): 1,389 to 3,570 s each on 16 vCPUs (AMD EPYC).", "r²SCAN+rVV10 force constants in VASP, 4 runs (96 to 102 atoms): 541 to 1,416 s each on 16 vCPUs (AMD EPYC, Intel Xeon).", "r²SCAN+rVV10 elastic constants in VASP, 6 runs (96 to 102 atoms): 849 to 1,415 s each on 16 vCPUs (AMD EPYC).", "HSE06 levels in VASP, 4 runs (96 to 102 atoms): 240 to 498 s each on 16 vCPUs (AMD EPYC).", "r²SCAN optical spectrum in VASP, 4 runs (96 to 102 atoms): 591 to 888 s each on 16 vCPUs (AMD EPYC)."]}